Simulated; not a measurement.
{"material": "NiAl(110) on La₂SiO₅(100) (X1 oxyorthosilicate structure)", "family": "metal films on ceramics with which they would react", "design": {"metal": "NiAl(110)", "substrate": "La2SiO5(100)"}, "interface": "NiAl(110) on La₂SiO₅(100) (X1 oxyorthosilicate structure)", "metal_structure": "caesium chloride", "model": "A clean film on a clean face, at 0 K. It is strained to a common cell with at least six of its atoms to a layer, and never to a smaller one or a multiple of that, even where the two lattices match, so it usually meets the face at many different sites. The work of adhesion is the work to part them, or twice the metal's surface energy if that is less. The contact angle follows from it by the Young–Dupré equation.", "method": "r²SCAN+rVV10 with PAW at 450 eV, in the DFT code. The learned potential PET-MAD searched for the face's reconstruction and the film's placing, and DFT relaxed the lowest that it found, with the ceramic's lower half held and the film's outer layers rigid. There is no dipole correction. Each material's crystal and surface energy, and an insulator's band edges, were calculated once beforehand, and aren't among this design's timed runs.", "check_against_measurements": {"summary": "This method failed its check. On 45 pairs that would react, changes in the work of adhesion were 1.3 J/m² from those of liquid drops, mostly read at second hand, where 0.45 was allowed and predicting none gives 0.94. Under half of the large changes had the right sign. The drops' works were divided by 0.78, for temperature. A real drop lies on the products of its reaction, while this film lies on the unreacted crystal. The angle was not scored, and the height and any barrier are unchecked.", "properties": {}}, "warnings": ["The film is perfectly ordered, and none of its elements is let gather at a face. Its contact angle is only formal."], "work_of_adhesion_J_per_m2": 0.9, "work_to_part_J_per_m2": 0.9, "work_to_part_before_sides_relax_J_per_m2": 1.46, "work_to_part_by_PET_MAD_J_per_m2": 0.54, "given_back_as_sides_relax_J_per_m2": {"film": 0.22, "ceramic": 0.34}, "contact_angle_degrees": 123, "metal_surface_energy_J_per_m2": 2.0, "ceramic_surface_energy_mean_of_both_faces_J_per_m2": 1.08, "first_layer_above_highest_ceramic_atom_angstrom": 2.45, "first_layer_to_nearest_ceramic_atom": {"Al–O": {"least_angstrom": 1.8, "mean_angstrom": 3.17, "film_atoms": 9, "film_atoms_near_the_least": 2, "near_means_within_angstrom": 0.35}, "Al–La": {"least_angstrom": 3.28, "mean_angstrom": 3.68, "film_atoms": 9, "film_atoms_near_the_least": 4, "near_means_within_angstrom": 0.35}, "Al–Si": {"least_angstrom": 3.11, "mean_angstrom": 4.09, "film_atoms": 9, "film_atoms_near_the_least": 2, "near_means_within_angstrom": 0.35}, "Ni–O": {"least_angstrom": 3.25, "mean_angstrom": 3.47, "film_atoms": 9, "film_atoms_near_the_least": 7, "near_means_within_angstrom": 0.35}, "Ni–La": {"least_angstrom": 3.25, "mean_angstrom": 3.84, "film_atoms": 9, "film_atoms_near_the_least": 2, "near_means_within_angstrom": 0.35}, "Ni–Si": {"least_angstrom": 3.96, "mean_angstrom": 4.34, "film_atoms": 9, "film_atoms_near_the_least": 6, "near_means_within_angstrom": 0.35}}, "in_the_top_angstrom_of_a_cell_of_the_bare_face": "6 O, 2 La and 2 Si", "area_angstrom2": 104.9, "film_principal_strains": [0.0053, 0.0047], "angle_as_laid_between_film_shortest_in_plane_bond_and_face_shortest_repeat_degrees": 19.5, "k_mesh": [4, 2, 1], "electron_barrier_with_HSE06_edges_eV": 3.25, "ceramic_HSE06_gap_on_its_mesh_eV": 6.28, "barrier_range_over_the_middle_atoms_eV": 0.78, "barrier_definition": "The bulk's HSE06 conduction edge, lined up on the electrostatic potential at the slab's middle atoms, less the slab's r²SCAN+rVV10 Fermi level. The range is the span of those atoms' line-ups. That span is between single sites of a thin, relaxed slab, and isn't the mean's error. In 173 test designs the innermost atoms alone moved the mean by at most about 0.25 eV.", "bulk_HSE06_and_r2SCAN_edges_seconds_on_16_CPUs": 377, "crystals": ["La₂SiO₅ is indexed in P21/c, with a = 9.288 Å, b = 7.463 Å, c = 7.031 Å, β = 108.5°, as DFT relaxed it. It started from the Materials Project's entry mp-5152, which PET-MAD relaxed first.", "NiAl is indexed in Pm-3m, with a = 2.857 Å, as DFT relaxed it. It started from the Crystallography Open Database's entry 9008802, which PET-MAD relaxed first."], "structure_relaxed_by_PET_MAD": {"cell_angstrom": [[0.0, 7.031, 0.0], [-14.926, 0.0, 0.0], [0.0, 0.0, 26.743]], "elements": ["O", "O", "O", "O", "La", "La", "La", "La", "O", "O", "O", "O", "Si", "Si", "Si", "Si", "O", "O", "O", "O", "O", "O", "O", "O", "O", "O", "O", "O", "La", "La", "La", "La", "La", "La", "La", "La", "O", "O", "O", "O", "O", "O", "O", "O", "O", "O", "O", "O", "Si", "Si", "Si", "Si", "O", "O", "O", "O", "La", "La", "La", "La", "O", "O", "O", "O", "Al", "Al", "Al", "Al", "Al", "Al", "Al", "Al", "Al", "Ni", "Ni", "Ni", "Ni", "Ni", "Ni", "Ni", "Ni", "Ni", "Al", "Al", "Al", "Al", "Al", "Al", "Al", "Al", "Al", "Ni", "Ni", "Ni", "Ni", "Ni", "Ni", "Ni", "Ni", "Ni", "Al", "Al", "Al", "Al", "Al", "Al", "Al", "Al", "Al", "Ni", "Ni", "Ni", "Ni", "Ni", "Ni", "Ni", "Ni", "Ni", "Al", "Al", "Al", "Al", "Al", "Al", "Al", "Al", "Al", "Ni", "Ni", "Ni", "Ni", "Ni", "Ni", "Ni", "Ni", "Ni"], "positions_angstrom": [[-2.059, 3.376, 5.5], [-9.522, 3.376, 5.5], [-1.668, 6.892, 5.501], [-9.131, 6.892, 5.501], [-4.406, 3.272, 5.561], [-11.868, 3.272, 5.561], [-6.784, 6.788, 5.561], [-14.246, 6.788, 5.561], [-4.18, 5.598, 5.518], [-11.643, 5.598, 5.518], [-7.01, 2.082, 5.517], [-14.473, 2.082, 5.517], [-0.591, 3.194, 6.141], [-8.054, 3.194, 6.141], [-3.137, 6.709, 6.142], [-10.6, 6.709, 6.142], [-4.153, 1.001, 6.192], [-11.616, 1.001, 6.192], [-7.038, 4.517, 6.192], [-14.501, 4.517, 6.192], [-0.87, 2.943, 7.774], [-8.333, 2.943, 7.774], [-2.858, 6.459, 7.774], [-10.321, 6.459, 7.774], [-6.56, 6.822, 7.823], [-14.023, 6.822, 7.823], [-4.633, 3.306, 7.822], [-12.096, 3.306, 7.822], [-4.654, 0.99, 8.697], [-12.117, 0.99, 8.697], [-6.54, 4.506, 8.697], [-14.003, 4.506, 8.697], [-0.959, 0.759, 8.985], [-8.417, 0.751, 9.006], [-2.772, 4.273, 8.983], [-10.218, 4.258, 8.971], [-2.827, 1.973, 9.839], [-10.296, 1.957, 9.774], [-0.912, 5.486, 9.844], [-8.361, 5.495, 9.765], [-4.619, 5.723, 9.835], [-12.307, 5.76, 10.035], [-6.357, 2.273, 10.044], [-14.046, 2.214, 9.853], [-0.486, 0.781, 11.531], [-7.903, 0.778, 11.441], [-3.236, 4.348, 11.54], [-10.659, 4.292, 11.376], [-4.369, 5.585, 11.481], [-11.659, 5.582, 11.541], [-6.985, 2.135, 11.568], [-14.343, 2.074, 11.493], [-0.446, 3.275, 11.954], [-8.115, 3.254, 11.862], [-3.432, 6.842, 11.977], [-10.608, 6.774, 11.859], [-0.945, 5.554, 12.185], [-8.232, 5.561, 12.127], [-2.847, 2.047, 12.19], [-10.469, 2.037, 12.126], [-5.82, 5.37, 12.116], [-12.813, 5.319, 12.662], [-5.794, 2.139, 12.69], [-12.9, 1.919, 12.171], [-7.61, 4.87, 15.274], [-9.268, 7.252, 15.184], [-12.651, 5.012, 14.429], [-10.931, 9.638, 15.288], [-14.236, 7.306, 15.157], [-17.568, 4.879, 15.184], [-15.879, 9.628, 15.151], [-19.212, 7.188, 15.126], [-5.897, 9.484, 14.459], [-5.13, 4.812, 15.24], [-6.792, 7.236, 15.277], [-10.132, 4.928, 15.243], [-8.41, 9.574, 15.243], [-11.742, 7.257, 15.288], [-15.068, 4.954, 15.271], [-13.402, 9.69, 15.243], [-16.714, 7.256, 15.229], [-18.379, 9.559, 15.239], [-5.94, 6.062, 17.193], [-7.607, 8.422, 17.191], [-10.934, 6.075, 17.195], [-9.267, 10.766, 17.207], [-12.596, 8.44, 17.197], [-15.903, 6.093, 17.214], [-14.232, 10.782, 17.189], [-17.559, 8.415, 17.204], [-19.22, 10.755, 17.189], [-6.766, 10.731, 17.239], [-8.443, 6.079, 17.268], [-11.764, 10.794, 17.258], [-10.094, 8.418, 17.268], [-13.405, 6.081, 17.199], [-16.724, 10.764, 17.247], [-15.073, 8.434, 17.24], [-18.387, 6.078, 17.235], [-5.135, 8.431, 17.15], [-7.608, 4.907, 19.223], [-9.267, 7.25, 19.223], [-12.584, 4.907, 19.223], [-10.925, 9.594, 19.223], [-14.242, 7.25, 19.223], [-17.559, 4.907, 19.223], [-15.901, 9.594, 19.223], [-19.218, 7.25, 19.223], [-5.95, 9.594, 19.223], [-5.121, 4.907, 19.223], [-6.779, 7.25, 19.223], [-10.096, 4.907, 19.223], [-8.438, 9.594, 19.223], [-11.755, 7.25, 19.223], [-15.071, 4.907, 19.223], [-13.413, 9.594, 19.223], [-16.73, 7.25, 19.223], [-18.388, 9.594, 19.223], [-5.95, 6.079, 21.243], [-7.608, 8.422, 21.243], [-10.925, 6.079, 21.243], [-9.267, 10.766, 21.243], [-12.584, 8.422, 21.243], [-15.901, 6.079, 21.243], [-14.242, 10.766, 21.243], [-17.559, 8.422, 21.243], [-19.218, 10.766, 21.243], [-6.779, 10.766, 21.243], [-8.438, 6.079, 21.243], [-11.755, 10.766, 21.243], [-10.096, 8.422, 21.243], [-13.413, 6.079, 21.243], [-16.73, 10.766, 21.243], [-15.072, 8.422, 21.243], [-18.388, 6.079, 21.243], [-5.121, 8.422, 21.243]]}, "structure_relaxed_by_DFT": {"cell_angstrom": [[0.0, 7.031, 0.0], [-14.926, 0.0, 0.0], [0.0, 0.0, 26.743]], "elements": ["O", "O", "O", "O", "La", "La", "La", "La", "O", "O", "O", "O", "Si", "Si", "Si", "Si", "O", "O", "O", "O", "O", "O", "O", "O", "O", "O", "O", "O", "La", "La", "La", "La", "La", "La", "La", "La", "O", "O", "O", "O", "O", "O", "O", "O", "O", "O", "O", "O", "Si", "Si", "Si", "Si", "O", "O", "O", "O", "La", "La", "La", "La", "O", "O", "O", "O", "Al", "Al", "Al", "Al", "Al", "Al", "Al", "Al", "Al", "Ni", "Ni", "Ni", "Ni", "Ni", "Ni", "Ni", "Ni", "Ni", "Al", "Al", "Al", "Al", "Al", "Al", "Al", "Al", "Al", "Ni", "Ni", "Ni", "Ni", "Ni", "Ni", "Ni", "Ni", "Ni", "Al", "Al", "Al", "Al", "Al", "Al", "Al", "Al", "Al", "Ni", "Ni", "Ni", "Ni", "Ni", "Ni", "Ni", "Ni", "Ni", "Al", "Al", "Al", "Al", "Al", "Al", "Al", "Al", "Al", "Ni", "Ni", "Ni", "Ni", "Ni", "Ni", "Ni", "Ni", "Ni"], "positions_angstrom": [[-2.059, 3.376, 5.5], [-9.522, 3.376, 5.5], [-1.668, 6.892, 5.501], [-9.131, 6.892, 5.501], [-4.406, 3.272, 5.561], [-11.868, 3.272, 5.561], [-6.784, 6.788, 5.561], [-14.246, 6.788, 5.561], [-4.18, 5.598, 5.518], [-11.643, 5.598, 5.518], [-7.01, 2.082, 5.517], [-14.473, 2.082, 5.517], [-0.591, 3.194, 6.141], [-8.054, 3.194, 6.141], [-3.137, 6.709, 6.142], [-10.6, 6.709, 6.142], [-4.153, 1.001, 6.192], [-11.616, 1.001, 6.192], [-7.038, 4.517, 6.192], [-14.501, 4.517, 6.192], [-0.87, 2.943, 7.774], [-8.333, 2.943, 7.774], [-2.858, 6.459, 7.774], [-10.321, 6.459, 7.774], [-6.56, 6.822, 7.823], [-14.023, 6.822, 7.823], [-4.633, 3.306, 7.822], [-12.096, 3.306, 7.822], [-4.654, 0.99, 8.697], [-12.117, 0.99, 8.697], [-6.54, 4.506, 8.697], [-14.003, 4.506, 8.697], [-0.956, 0.756, 8.936], [-8.415, 0.744, 8.971], [-2.775, 4.272, 8.93], [-10.22, 4.253, 8.944], [-2.821, 1.98, 9.83], [-10.292, 1.962, 9.758], [-0.917, 5.496, 9.827], [-8.366, 5.5, 9.748], [-4.618, 5.733, 9.812], [-12.325, 5.763, 10.064], [-6.343, 2.27, 10.043], [-14.045, 2.211, 9.828], [-0.477, 0.784, 11.528], [-7.903, 0.777, 11.439], [-3.238, 4.352, 11.516], [-10.65, 4.295, 11.38], [-4.376, 5.584, 11.451], [-11.659, 5.577, 11.56], [-6.977, 2.129, 11.561], [-14.328, 2.071, 11.462], [-0.424, 3.281, 11.928], [-8.107, 3.249, 11.861], [-3.45, 6.844, 11.97], [-10.605, 6.766, 11.888], [-0.978, 5.549, 12.127], [-8.238, 5.555, 12.092], [-2.814, 2.055, 12.134], [-10.448, 2.038, 12.096], [-5.827, 5.348, 12.082], [-12.791, 5.314, 12.713], [-5.791, 2.135, 12.698], [-12.884, 1.921, 12.139], [-7.621, 4.892, 15.285], [-9.269, 7.252, 15.199], [-12.646, 5.011, 14.477], [-10.916, 9.624, 15.298], [-14.24, 7.313, 15.162], [-17.573, 4.875, 15.196], [-15.884, 9.63, 15.172], [-19.216, 7.192, 15.134], [-5.9, 9.484, 14.465], [-5.143, 4.805, 15.258], [-6.789, 7.248, 15.312], [-10.136, 4.916, 15.289], [-8.396, 9.585, 15.278], [-11.75, 7.26, 15.322], [-15.073, 4.955, 15.301], [-13.388, 9.687, 15.265], [-16.721, 7.254, 15.277], [-18.392, 9.562, 15.28], [-5.939, 6.06, 17.194], [-7.608, 8.419, 17.199], [-10.928, 6.084, 17.202], [-9.264, 10.766, 17.213], [-12.595, 8.445, 17.203], [-15.899, 6.092, 17.218], [-14.237, 10.78, 17.192], [-17.563, 8.418, 17.208], [-19.219, 10.757, 17.196], [-6.757, 10.724, 17.227], [-8.443, 6.079, 17.283], [-11.772, 10.808, 17.246], [-10.094, 8.424, 17.283], [-13.399, 6.077, 17.197], [-16.728, 10.766, 17.258], [-15.075, 8.432, 17.246], [-18.384, 6.082, 17.238], [-5.137, 8.43, 17.184], [-7.609, 4.909, 19.219], [-9.267, 7.252, 19.219], [-12.584, 4.909, 19.219], [-10.926, 9.596, 19.219], [-14.242, 7.252, 19.219], [-17.559, 4.909, 19.219], [-15.901, 9.596, 19.219], [-19.218, 7.252, 19.219], [-5.95, 9.596, 19.219], [-5.121, 4.909, 19.219], [-6.78, 7.252, 19.219], [-10.096, 4.909, 19.219], [-8.438, 9.596, 19.219], [-11.755, 7.252, 19.219], [-15.072, 4.909, 19.219], [-13.413, 9.596, 19.219], [-16.73, 7.252, 19.219], [-18.389, 9.596, 19.219], [-5.95, 6.081, 21.239], [-7.609, 8.424, 21.239], [-10.926, 6.081, 21.239], [-9.267, 10.768, 21.239], [-12.584, 8.424, 21.239], [-15.901, 6.081, 21.239], [-14.242, 10.768, 21.239], [-17.559, 8.424, 21.239], [-19.218, 10.768, 21.239], [-6.78, 10.768, 21.239], [-8.438, 6.08, 21.239], [-11.755, 10.768, 21.239], [-10.096, 8.424, 21.239], [-13.413, 6.08, 21.239], [-16.73, 10.768, 21.239], [-15.072, 8.424, 21.239], [-18.389, 6.08, 21.239], [-5.121, 8.424, 21.239]]}, "notes_on_the_results": {"warnings": ["The ceramic's top, from which the height is taken, is at its highest O, and 0.53 Å above the bare face's. Of the atoms in its outer 1 Å, 2 of 12 O have risen by 0.52 to 0.54 Å and 5 of 12 O have sunk by 0.11 to 0.27 Å. The rest have kept their heights within 0.1 Å.", "By PET-MAD's energies of known phases, these two would react, by 0.10 eV an atom. This is their contact before any new phase has grown."]}, "run_times": ["search of a film's placings with PET-MAD (136 atoms): 144 s on 16 vCPUs (AMD EPYC).", "r²SCAN+rVV10 relaxation of a slab, 5 runs (64 to 136 atoms): 101 to 572 s each on 16 vCPUs (Intel Xeon).", "r²SCAN+rVV10 levels of a slab (136 atoms): 89 s on 16 vCPUs (Intel Xeon)."]}